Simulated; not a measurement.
{"formula": "AlSiP", "space_group": "P3m1", "property": "point defect", "of": {"defect": "As on P's site", "site": ["P", "1b", "1/3", "2/3", 0.0863]}, "method": {"name": "HSE06 supercell at one k-point, with the atoms held where r²SCAN left them after a search in PBEsol, and corrected for its size", "program": "VASP 6.6.1, with our DFT code for the band gap and the permittivities, and pydefect 0.10.1 for the correction", "known_error": "This sort of defect wasn't checked systematically, but donors' levels deeper than 0.1 eV were 0.3 eV from measured ones on average, and anion vacancies' 0.5 eV."}, "notes": ["VASP then ran HSE06 on one of the defect's structures and on the perfect cell, with the atoms held. Those are the states that were stable in r²SCAN or might become so, and the hybrid hasn't tested any other charge. The valence-band top is the perfect cell's highest level, moved by r²SCAN's step from its k-point to the true top, and the gap of 1.7 eV is HSE06's by our DFT code.", "An electron that might trap itself beside it wasn't sought. Only the nearest neighbours are listed, so longer bonds may be left out.", "The remaining notes are on the crystal's structure and ground state.", "The gap in r²SCAN is typically 20 to 30% too narrow, by our tests."], "values": {"host_band_gap_eV": 1.65, "stable_charges": [0], "transition_levels": []}, "structure": {"cell": {"a": 3.865, "c": 9.527}, "sites": [["Al", "1a", 0, 0, 0], ["Al", "1b", "1/3", "2/3", 0.3331], ["Si", "1a", 0, 0, 0.7401], ["Si", "1c", "2/3", "1/3", 0.6586], ["P", "1b", "1/3", "2/3", 0.0863], ["P", "1c", "2/3", "1/3", 0.4181]], "relaxed_in": "r²SCAN", "starting_structure": "a calculated one from the Alexandria database"}, "ground_state": {"method": "r²SCAN", "program": "our DFT code", "energy_above_hull_meV_per_atom": 58, "magnetic_order": "none"}, "notes_on_the_results": {"notes": ["Charges from +2 to −2 were calculated, in a supercell of 54 atoms whose images lie 11.6 Å apart. There, at one mean-value k-point, away from Γ, VASP relaxed 17 defect structures with PBEsol, and then, with r²SCAN, the best at each charge that the defect held. A relaxation stops, often at its first step in the second functional, once it is predicted to gain under 4 meV more in the first or 8 meV in the second, and that gain is counted. One that runs out of steps may have up to 50 meV left. The size correction (after Kumagai and Oba) uses a static permittivity of 10.3 to 10.5 by axis. Of two sites it is on the one that is lowest at a charge of 0, by 0.04 eV in PBEsol. Its other charges were started only there, and on another site its levels may differ.", "The defect is neutral at every Fermi level, with no level found in the gap. No positive state was found to be stable in the gap. No negative state was found to be stable in the gap.", "Counting from the valence-band top, the study from r²SCAN's energies, in the same gap, has no level in the gap.", "At a charge of 0, it has 4 Al at 2.43 Å, where P had 4 Al at 2.35 to 2.38 Å."]}, "run_times": {"this_property": ["Our DFT code, r²SCAN single point (6 atoms, 72 k-points): 5 s on 4 vCPUs (AMD EPYC).", "Our DFT code, HSE06 single point with band energies (6 atoms, 144 k-points, bands at 1 k-point): 23 s on 16 vCPUs (AMD EPYC).", "Our DFT code, r²SCAN single point with band energies (6 atoms, 144 k-points, bands at 4 k-points): 4 s on 4 vCPUs (AMD EPYC).", "Our DFT code, r²SCAN DFPT Γ-point phonons, permittivity and Born charges with their ground state (6 atoms, 144 k-points, 576-point k-mesh for the density and further k-points of its own for the field's response): 17 s on 16 vCPUs (AMD EPYC).", "pydefect, finite-size charge corrections, 14 runs: 2 to 3 s each on 4 vCPUs (AMD EPYC), summing to 31 s.", "Its runs, timed or not, include those on the perfect crystal, and the semilocal search for the defect's structures."]}}